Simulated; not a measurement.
{"formula": "Ag2Ta4O11", "space_group": "R-3c", "property": "point defect", "of": {"defect": "Sm on Ag's site"}, "method": {"name": "r²SCAN supercell at one k-point, searched from several starting structures in PBEsol, corrected for its size, and set against HSE06's band edges, with the 4f electrons of Sm held in the core, as many as Sm³⁺ has", "program": "VASP 6.6.1, with our DFT code for the band edges and the permittivity, and pydefect 0.10.1 for the correction", "known_error": "This sort of defect wasn't checked systematically, but donors' levels deeper than 0.1 eV were 0.4 eV from measured ones on average, and anion vacancies' 0.6 eV; any level at which the 4f shell of Sm gains or loses an electron is missing, and so is any charge that needs one; formation energies were 0.5 eV off for Schottky and Frenkel pairs, nearly all in halides, and a like calculation of neutral oxygen vacancies was 0.8 eV off."}, "notes": ["Charges from +2 to 0 were calculated, in a supercell of 102 atoms whose images lie 10.8 Å apart. There, at one mean-value k-point, away from Γ, VASP relaxed ten defect structures with PBEsol, and then, with r²SCAN, the best at each charge that the defect held. A relaxation stops, often at its first step in the second functional, once it is predicted to gain under 4 meV more in the first or 8 meV in the second, and that gain is counted. One that runs out of steps may have up to 50 meV left. The size correction (after Kumagai and Oba) uses a static permittivity of 59 to 107 by axis.", "Only the nearest neighbours are listed, so longer bonds may be left out. In such a compound of Ta, HSE06's gap may be too wide as well as too narrow, and the levels' depths err with it. The edges' error also passes into the formation energies of charged states, and of those with a shallow or localised carrier.", "The remaining notes are on the crystal's structure and ground state.", "r²SCAN puts Cu's and Ag's filled d levels too high, so such a compound's gap is typically 0.8 to 1.5 eV too narrow, and can close."], "caution": "Some of these results are doubtful; see the notes after them.", "structure": {"cell": {"a": 6.213, "c": 36.957}, "sites": [["Ag", "12c", 0, 0, 0.1707], ["Ta", "6b", 0, 0, 0], ["Ta", "18e", 0.3635, 0, 0.25], ["O", "12c", 0, 0, 0.0932], ["O", "18e", 0.752, 0, 0.25], ["O", "36f", 0.0347, 0.2768, 0.531]], "relaxed_in": "r²SCAN", "starting_structure": "a calculated one from the Materials Project"}, "values": {"host_band_gap_eV": 4.13, "stable_charges": [2, 1, 0], "further_charges_may_be_stable": true, "transition_levels": [{"charges": "+2/+1", "above_valence_band_eV": 4.12, "below_conduction_band_eV": 0.0, "kind": "shallow donor"}, {"charges": "+1/0", "above_valence_band_eV": 4.13, "below_conduction_band_eV": 0.0, "kind": "shallow donor"}], "formation_energy_with_fermi_level_at_valence_band_top_eV": {"+2": -2.88, "+1": 1.24, "0": 5.37}, "formation_energy_with_fermi_level_in_mid_gap_eV": 1.25, "growth_for_these_energies": {"chemical_potentials_from_elements_at_0_K_eV": {"Sm": -9.45, "Ag": 0.0}, "in_equilibrium_with": ["elemental Ag", "solid Ta₂O₅ (structure by analogy)", "solid SmTa₇O₁₉ (structure by analogy)"]}}, "ground_state": {"method": "r²SCAN", "program": "our DFT code", "energy_above_hull_meV_per_atom": 0, "magnetic_order": "none"}, "notes_on_the_results": {"notes": ["Aligned by the mean electrostatic potential, HSE06's valence-band top lies 0.83 eV below r²SCAN's, and its conduction-band bottom 0.47 eV above r²SCAN's, whose gap is 2.83 eV with the supercell's settings. These values leave out spin–orbit coupling, which narrows the ground state's gap by 0.04 eV. Unless it is said below, a deep level stays put while those edges move, so its depth changes by that edge's shift.", "The level (+2/+1) is shallow: no deeper state of its electron was found by a search that began in PBEsol, and a hydrogen-like model with a calculated band mass of 0.51 free-electron masses binds it by under 0.01 eV. The level (+1/0) is shallow: no deeper state of its electron was found by a search that began in PBEsol, and a hydrogen-like model with a calculated band mass of 0.51 free-electron masses binds it by under 0.01 eV.", "At a charge of +2, it has 7 O at 2.37 to 2.54 Å, where Ag had 7 O at 2.55 to 2.86 Å.", "By these energies the crystal can't form from O₂ at 1000 K and 1 bar (−1.10 eV for O), so the growth that needs the least of that gas is taken, whether or not it is the best.", "The 4f electrons of Sm are held in the core, so any band edge, level or trapping that they would bring is left out. No run was made at a negative charge, since the search stops where PBEsol shows no level of the defect's own for more electrons, so such a state isn't ruled out.", "With the Fermi level less than 1.44 eV above the valence-band top its energy is below zero, so it would form until it had pushed the Fermi level back."]}, "run_times": {"this_property": ["Our DFT code, r²SCAN single point (34 atoms, 32 k-points): 22 s on 4 vCPUs (Intel Xeon Platinum 8259CL).", "Our DFT code, HSE06 single point with band energies (34 atoms, 32 k-points, bands at 2 k-points): 96 s on 16 vCPUs (AMD EPYC).", "Our DFT code, r²SCAN single point with band energies (34 atoms, 50 k-points, bands at 4 k-points): 31 s on 4 vCPUs (Intel Xeon Platinum 8124M).", "Our DFT code, r²SCAN DFPT Γ-point phonons, permittivity and Born charges with their ground state (34 atoms, 49 k-points, further k-points of its own for the field's response): 2.8 min on 16 vCPUs (AMD EPYC).", "pydefect, finite-size charge corrections, 11 runs: 2 to 3 s each on 4 vCPUs (AMD EPYC), summing to 26 s.", "Its runs, timed or not, include those on the perfect crystal, and any on an element, but not those behind its hull of competing phases."]}}